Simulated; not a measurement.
{"material": "amorphous As₃₄In₉Se₅₇", "family": "infrared chalcogenide glasses", "design": {"base": "Se", "second": "As", "second_percent": 34, "third": "In", "third_percent": 9, "fourth": null, "fourth_percent": 0}, "nominal_atomic_percent": {"As": 34.0, "In": 9.0, "Se": 57.0}, "method": "One cell of this glass, which learned potentials quenched from the melt and DFT then relaxed. One cell's values scatter about the glass's. The melts were cooled under a load, which was chosen to bring six trial glasses near their measured densities. So fast a quench leaves more disorder than a real glass has, and the composition may really crystallise or unmix. VASP then calculated the cells in r²SCAN+rVV10 at one k-point, without spin. A cell counts as relaxed if no force is over 0.15 eV/Å. A learned potential proposes how the ions follow a strain or a field, and directions in which it slides are pinned. That can leave one cell's modulus a fifth too high. The moduli are Voigt's averages, an upper bound. Neighbours are counted within 0.4 Å of the sum of their covalent radii but not across four-membered rings, and their means are over the atoms. The mean bond length averages each kind of bond's median. The formation energy is from the elements' crystals and molecules, whose runs had their own cutoff and k-meshes, with no correction. The electrons' responses are plain r²SCAN's. The spectrum is of independent electrons on a finer mesh, with the empty bands raised by HSE06's shift. Tauc's line is fitted where α is 100,000 to 400,000 per cm. The index is at 1550 nm, from that spectrum alone. The index leaves out the defects' absorption, below the Tauc gap or under 0.25 eV in r²SCAN. A nearly gapless cell's index can be a fifth from the others'.", "check_against_measurements": {"summary": "Against measurements on chalcogenide films and glasses, this method's mean error, and its root-mean-square error in a change, were: density 3% low and 4% (32 cases, and 1 with no value); Young's modulus 14% low and 20% (32 cases); index 7% high and 11% (18 cases); dielectric constant κ 4% high and 24% (8 cases, and 2 with no value); Tauc gap 22% low and 29% (27 cases). Over amorphous materials of all sorts, they were 1% high and 2% for 50 bond lengths, and 1% high and 13% for 53 coordination numbers. Between like materials the Tauc gap did no better than predicting no change. There were too few cases to judge dielectric constant κ. No formation energy or thermal conductivity was compared.", "properties": {"density": {"bar": "met", "least_change_taken_as_resolved": "10%"}, "Young's modulus": {"bar": "missed, with an error in a change of 20%, against a bar of 13% and 44% for predicting no change", "least_change_taken_as_resolved": "22%"}, "refractive index": {"bar": "missed, with an error in a change of 11%, against a bar of 3.5% and 22% for predicting no change", "least_change_taken_as_resolved": "13%"}, "mean bond length": {"bar": "missed, with an error in a change of 2.7% among films, against a bar of 2% and 22% for predicting no change", "least_change_taken_as_resolved": "4%"}, "mean coordination number": {"bar": "missed, with an error in a change of 13% (15% among films), against a bar of 10% and 69% for predicting no change", "least_change_taken_as_resolved": "17%"}}, "failed": {"Tauc gap, between like materials": "an error in a change of 29%, against a bar of 9% and 24% for predicting no change"}}, "atoms_in_the_cell": {"As": 33, "In": 9, "Se": 56}, "density_g_per_cm3": 4.68, "youngs_modulus_gpa": 15.228, "mean_coordination": 2.735, "mean_bond_length_angstrom": 2.516, "formation_energy_ev_per_atom": -0.143, "bulk_modulus_gpa": 16.168, "shear_modulus_gpa": 5.669, "failures": [], "structure_from_the_learned_potential": {"cubic_cell_side_angstrom": 14.11, "positions_angstrom": {"As": [[12.412, 2.211, 9.468], [10.747, 0.397, 14.078], [8.653, 2.112, 5.932], [10.325, 5.59, 5.568], [8.415, 0.86, 2.386], [4.132, 13.638, 9.027], [5.224, 1.11, 13.35], [12.623, 8.646, 5.809], [1.073, 4.955, 13.255], [12.198, 3.832, 12.411], [9.338, 12.46, 14.003], [0.314, 10.132, 2.35], [7.582, 4.849, 8.007], [1.844, 7.783, 4.023], [13.506, 10.537, 8.88], [2.982, 5.767, 0.517], [0.439, 13.349, 10.308], [9.062, 9.649, 8.316], [12.428, 5.457, 4.287], [13.824, 6.633, 0.416], [5.708, 10.6, 6.736], [0.867, 8.427, 11.685], [1.619, 11.721, 8.797], [8.547, 10.111, 11.623], [8.79, 12.468, 6.249], [2.522, 10.21, 3.595], [1.738, 4.651, 6.158], [6.376, 4.007, 0.159], [4.626, 12.597, 5.547], [9.796, 3.354, 11.67], [9.831, 9.285, 1.484], [5.565, 11.936, 11.958], [5.214, 6.053, 11.318]], "In": [[7.363, 10.803, 3.582], [3.099, 12.291, 0.536], [2.352, 1.985, 1.406], [1.159, 1.243, 7.068], [0.295, 13.522, 2.844], [7.105, 7.351, 14.054], [4.598, 7.088, 6.985], [4.576, 3.136, 7.574], [12.496, 2.323, 2.807]], "Se": [[2.893, 13.886, 2.826], [4.445, 4.09, 12.784], [10.021, 5.519, 10.6], [11.437, 6.959, 7.228], [13.277, 11.446, 11.095], [5.857, 9.171, 4.857], [0.86, 8.099, 6.24], [10.294, 9.059, 10.314], [6.155, 5.711, 1.771], [10.811, 0.154, 2.4], [14.095, 3.599, 7.424], [7.519, 9.939, 1.11], [2.995, 5.292, 8.147], [12.394, 5.174, 10.416], [9.753, 7.407, 0.058], [9.075, 12.49, 11.626], [6.335, 13.158, 3.945], [2.848, 1.539, 9.269], [11.423, 4.556, 2.32], [3.83, 9.538, 7.722], [5.893, 13.99, 10.623], [6.677, 7.014, 8.564], [8.324, 2.86, 3.634], [2.036, 4.404, 2.316], [3.82, 6.572, 4.523], [2.845, 0.823, 13.205], [4.931, 8.001, 12.692], [13.404, 1.936, 11.632], [7.138, 10.261, 9.682], [5.39, 2.127, 1.494], [6.403, 3.264, 9.42], [11.067, 10.831, 0.017], [13.572, 1.07, 4.75], [10.215, 0.255, 5.722], [13.211, 11.453, 3.924], [0.471, 11.765, 0.605], [12.875, 7.959, 12.794], [12.22, 7.754, 3.606], [9.713, 10.944, 4.647], [3.958, 10.03, 1.738], [10.099, 1.694, 10.018], [3.258, 11.52, 12.028], [8.8, 1.834, 0.175], [7.479, 5.7, 11.927], [2.98, 2.614, 5.509], [13.879, 1.274, 0.892], [6.37, 4.466, 5.98], [0.011, 8.289, 9.418], [10.69, 3.368, 6.458], [13.05, 0.015, 8.563], [1.711, 7.915, 0.71], [1.618, 12.734, 6.646], [5.839, 13.01, 0.085], [10.156, 11.796, 8.133], [5.557, 0.098, 7.132], [1.589, 6.14, 11.254]]}}, "structure_relaxed_by_dft": {"cubic_cell_side_angstrom": 14.117, "positions_angstrom": {"As": [[12.346, 2.265, 9.434], [10.749, 0.347, 0.026], [8.612, 2.231, 5.927], [10.435, 5.625, 5.443], [8.332, 0.876, 2.394], [4.054, 13.576, 9.001], [5.19, 1.083, 13.385], [12.669, 8.656, 5.864], [1.023, 5.204, 13.276], [12.641, 4.031, 12.314], [9.282, 12.46, 14.103], [0.373, 10.226, 2.238], [7.592, 4.809, 8.134], [1.82, 7.876, 4.011], [13.287, 10.61, 8.857], [3.251, 5.626, 0.479], [0.465, 13.34, 10.304], [9.11, 9.677, 8.37], [12.571, 5.511, 4.205], [13.897, 6.934, 0.468], [5.624, 10.532, 6.984], [0.768, 8.525, 11.544], [1.481, 11.649, 8.769], [8.474, 10.179, 11.676], [8.726, 12.464, 6.198], [2.46, 10.332, 3.636], [1.724, 4.667, 6.093], [6.312, 3.889, 0.261], [4.517, 12.338, 5.537], [10.053, 3.569, 11.925], [9.812, 9.181, 1.475], [5.55, 11.868, 11.943], [5.454, 6.075, 10.99]], "In": [[7.381, 10.539, 3.7], [3.11, 12.345, 0.515], [2.36, 1.926, 1.478], [1.104, 1.219, 7.008], [0.183, 13.568, 2.761], [7.128, 7.228, 13.973], [4.734, 6.954, 6.921], [4.473, 3.143, 7.61], [12.403, 2.355, 2.897]], "Se": [[2.806, 13.838, 2.906], [4.304, 3.983, 12.999], [10.172, 5.65, 10.712], [11.439, 6.987, 7.2], [13.265, 11.482, 11.104], [6.69, 8.887, 5.626], [0.921, 7.978, 6.248], [10.313, 9.231, 10.414], [5.979, 5.729, 1.741], [10.773, 0.17, 2.464], [14.096, 3.647, 7.336], [7.458, 9.764, 1.201], [2.972, 5.34, 8.12], [12.487, 5.183, 10.207], [9.753, 7.301, 0.018], [8.946, 12.561, 11.72], [6.163, 12.83, 3.881], [2.816, 1.517, 9.222], [11.49, 4.654, 2.252], [3.69, 9.345, 7.615], [5.824, 13.946, 10.593], [6.684, 6.977, 8.9], [8.294, 2.922, 3.604], [2.277, 4.39, 2.312], [3.907, 6.885, 4.373], [2.807, 0.744, 13.252], [5.172, 8.018, 12.365], [13.652, 2.087, 11.446], [7.12, 10.32, 9.675], [5.411, 1.952, 1.596], [6.414, 3.088, 9.334], [10.937, 10.737, 14.058], [13.463, 0.967, 4.804], [10.088, 0.318, 5.762], [13.115, 11.415, 3.771], [0.465, 11.864, 0.513], [12.85, 8.017, 12.73], [12.327, 7.851, 3.625], [9.783, 11.1, 4.526], [3.953, 10.091, 1.86], [10.15, 1.767, 10.392], [3.268, 11.361, 12.05], [8.804, 1.829, 0.181], [7.5, 5.349, 11.988], [2.979, 2.607, 5.47], [13.864, 1.45, 0.915], [6.308, 4.734, 6.09], [13.793, 8.337, 9.378], [10.74, 3.393, 6.359], [13.038, 0.06, 8.589], [1.825, 8.125, 0.515], [1.575, 12.669, 6.623], [5.813, 12.966, 0.069], [10.105, 11.852, 8.084], [5.405, 14.073, 7.032], [1.521, 6.214, 11.218]]}}, "run_times": ["melt and quench on a learned NEP in LAMMPS, and an anneal on PET-MAD-S 1.6, 6 runs (98 to 102 atoms): 1,090 to 1,362 s each on 4 vCPUs (AMD EPYC).", "r²SCAN+rVV10 relaxation in VASP, 6 runs (98 to 102 atoms): 430 to 2,048 s each on 16 vCPUs (AMD EPYC, Intel Xeon).", "r²SCAN response to a field in VASP, 3 runs (98 to 102 atoms): 1,438 to 2,798 s each on 16 vCPUs (AMD EPYC, Intel Xeon).", "r²SCAN+rVV10 force constants in VASP, 3 runs (98 to 102 atoms): 467 to 690 s each on 16 vCPUs (AMD EPYC, Intel Xeon).", "r²SCAN+rVV10 elastic constants in VASP, 6 runs (98 to 102 atoms): 616 to 1,414 s each on 16 vCPUs (AMD EPYC, Intel Xeon).", "HSE06 levels in VASP, 4 runs (98 to 102 atoms): 155 to 386 s each on 16 vCPUs (AMD EPYC, Intel Xeon).", "r²SCAN optical spectrum in VASP, 4 runs (98 to 102 atoms): 384 to 873 s each on 16 vCPUs (AMD EPYC, Intel Xeon).", "r²SCAN response to a field in VASP, with no result: 88 s on 16 vCPUs (AMD EPYC)."]}